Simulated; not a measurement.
{"formula": "MnB4", "space_group": "Pnnm", "property": "the elastic constants, and the bulk, shear and Young's moduli, in a hybrid", "method": {"name": "small strains in a hybrid, starting from the crystal as relaxed in B3LYP", "program": "dft", "run_in": "B3LYP", "in_general": "The crystal is strained slightly along each independent direction, in the hybrid that relaxed it and its own magnetic order. Each cell's atoms are relaxed on a coarse k-mesh, and r²SCAN's change of stress on a fine one corrects for that, except in a magnetic or correlated insulator, or where a strain nearly closes r²SCAN's gap. The moduli are Hill's means at 0 K. The DFT code relaxes the crystal and each strained cell's atoms, and gives the stresses. Our own scripts combine them and fit the constants.", "caveats": ["Those differ slightly, which adds to the error of any difference between the runs, and can by itself fail a check."]}, "caution": "Some of these results are doubtful; see the notes after them.", "structure": {"cell": {"a": 4.627, "b": 5.332, "c": 2.951}, "sites": [["Mn", "2a", 0, 0, 0], ["B", "4g", 0.1674, 0.3708, 0], ["B", "4g", 0.2336, 0.6839, 0]], "relaxed_in": "B3LYP", "starting_structure": "a calculated one from the Materials Project"}, "values": {"bulk_modulus_in_GPa": 268, "shear_modulus_in_GPa": 259, "Young's_modulus_in_GPa": 588}, "notes_on_the_results": {"notes": ["The DFT code strained the relaxed crystal in B3LYP. Its largest moment is 0.78 μB. Its stresses are corrected for a coarse k-mesh by runs of r²SCAN. r²SCAN has next to no gap there, so a second coarse mesh checks that correction. With unscreened exchange a metal's shear constants may be further off. HSE06 is poor for d metals. In a magnetic alloy or element, B3LYP has several states of the d orbitals, and one of lower symmetry may lie below this one. In our tests in HSE06 one did in four of eight such metals, by 0.04 to 0.21 eV per atom.", "Elastic constants in GPa (atoms relaxed under strains of about 2%, x along a and y in the plane of a and b, averaged over magnetic domains): C₁₁ = 538, C₁₂ = 79.4, C₁₃ = 84.8, C₂₂ = 918, C₂₃ = 81.2, C₃₃ = 532, C₄₄ = 244, C₅₅ = 255, C₆₆ = 240.", "A polycrystal, by Hill's mean: bulk modulus 268 GPa, shear modulus 259 GPa, Young's modulus 588 GPa, Poisson's ratio 0.13.", "With 96 k-points on the coarse mesh in place of 64, the bulk and shear moduli are 268 and 260 GPa, and single strains' stiffnesses move by up to 1%.", "Held at B3LYP's lattice and not its own, and with its atoms relaxed, r²SCAN gives a bulk modulus of 267 GPa and a shear modulus of 257 GPa."], "on_the_method": {"caveats": ["The DFT code strained the relaxed crystal in B3LYP. Its largest moment is 0.78 μB. Its stresses are corrected for a coarse k-mesh by runs of r²SCAN.", "With 96 k-points on the coarse mesh in place of 64, the bulk and shear moduli are 268 and 260 GPa, and single strains' stiffnesses move by up to 1%.", "r²SCAN has next to no gap there, so a second coarse mesh checks that correction. With unscreened exchange a metal's shear constants may be further off. HSE06 is poor for d metals. In a magnetic alloy or element, B3LYP has several states of the d orbitals, and one of lower symmetry may lie below this one. In our tests in HSE06 one did in four of eight such metals, by 0.04 to 0.21 eV per atom."]}}, "run_times": {"this_calculation": ["r²SCAN relaxation in a fixed cell for the elastic constants, 9 runs (20 atoms, 11×11×11 k-mesh, spin-polarised): from 5.2 min to 25 min (both of those: 5 steps) on 16 vCPUs, summing to 1.9 h.", "B3LYP relaxation in a fixed cell for the elastic constants, 9 runs (20 atoms, 64 k-points, spin-polarised): from 4.4 min (3 steps) to 11 min (5 steps) on 16 vCPUs, summing to 60 min.", "r²SCAN single point for the elastic constants, 17 runs (20 atoms, spin-polarised): from 5 s (96 k-points) to 20 s (64 k-points) on 16 vCPUs, summing to 2.9 min.", "r²SCAN single point for the elastic constants, 9 runs (20 atoms, 11×11×11 k-mesh, spin-polarised): 73 s to 3.5 min each on 16 vCPUs, summing to 21 min.", "B3LYP single point for the elastic constants, 8 runs (20 atoms, 96 k-points, spin-polarised): 3.3 to 8.5 min each on 16 vCPUs, summing to 42 min.", "Together these used 63 vCPU-hours."]}}